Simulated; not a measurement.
{"formula": "ZrCoAs", "space_group": "Pnma", "property": "electric field gradients and quadrupole couplings", "method": {"name": "r²SCAN", "program": "dft", "known_error": "In our tests on 74 crystals, none a known magnet or with a U, 83 quadrupole couplings lay typically 10% from the measured ones, but small ones can be far off, and in four salts with nearly degenerate d orbitals Fe's Mössbauer splittings were mostly 1.6 to 3 times too large."}, "notes": ["The gradients are for atoms at rest. Vzz is the tensor's principal value of largest size. A coupling is the size of eQVzz/h, for the isotope's tabulated quadrupole moment Q (Stone, IAEA, INDC(NDS)-0833, 2021).", "The gradients are those of the magnetic state, whose order, uneven filling of the orbitals or slight distortion can give a site a gradient or an asymmetry that the structure's symmetry forbids. Where it makes a site's atoms differ, the largest is given. An NQR line leaves out the hyperfine field of that order, which would split it.", "The remaining notes are on the crystal's structure and ground state.", "r²SCAN puts the magnetic metals Cr, Fe and Co too low in energy beside many of their compounds, so one that has been made can seem unstable, most of all where that element is among its competing phases."], "caution": "Some of these results are doubtful; see the notes after them.", "structure": {"cell": {"a": 6.517, "b": 3.842, "c": 7.223}, "sites": [["Zr", "4c", 0.0158, 0.25, 0.1891], ["Co", "4c", 0.137, 0.25, 0.5628], ["As", "4c", 0.271, 0.25, 0.888]], "relaxed_in": "r²SCAN", "starting_structure": "a calculated one from the Materials Cloud three-dimensional crystals database, as copied in the data set Massive Atomic Diversity"}, "values": {"sites": {"Zr": {"Vzz_1e21_V_per_m2": -4.09, "asymmetry": 0.33, "isotope": "91Zr", "quadrupole_coupling_size_MHz": 17.4, "highest_NQR_line_MHz": 5.12}, "Co": {"Vzz_1e21_V_per_m2": 1.65, "asymmetry": 0.28, "isotope": "59Co", "quadrupole_coupling_size_MHz": 16.8, "highest_NQR_line_MHz": 3.56}, "As": {"Vzz_1e21_V_per_m2": 7.11, "asymmetry": 0.07, "Vzz_axis": "towards a neighbouring Co", "isotope": "75As", "quadrupole_coupling_size_MHz": 53.5, "highest_NQR_line_MHz": 26.8}}}, "ground_state": {"method": "r²SCAN", "program": "dft", "energy_above_hull_meV_per_atom": 35, "magnetic_order": "antiferromagnetic", "kind_of_order_is_decided_in_this_method": false}, "notes_on_the_results": {"notes": ["Among the atoms of As, Vzz lies along 2 different directions.", "By Löwdin's projections, As's p orbital along the axis of Vzz holds 1.26 electrons, and the two across it 1.30 each on average. These counts move charge from anions to cations, so they compare only between sites with like neighbours, and to about 0.03 electron. In our tests an imbalance of under 0.2 electron followed the gradient poorly.", "At Zr and Co, a coarser mesh of k-points may change the gradient by up to a quarter, or by 0.04 × 10²¹ V/m² where it is small.", "The remaining notes are on the crystal's structure and ground state.", "The crystal lies 35 meV per atom above another structure of this formula, one built by analogy with a form of ZrIrAs, in space group F-43m.", "The magnetic order is undecided, since the lowest states are too close to rank with confidence. DFT often gives a metal weak moments that the real one lacks, so this one's may not be real.", "The ground state's bands, in r²SCAN, touch or overlap only slightly, and that functional can close a real gap."]}, "run_times": {"this_property": ["r²SCAN single point with electric field gradients, 2 runs (12 atoms, spin-polarised): 68 s (500 k-points) and 2.4 min (1,008 k-points) on 16 vCPUs (AMD EPYC).", "r²SCAN single point (12 atoms, 500 k-points, spin-polarised): 77 s on 16 vCPUs (AMD EPYC).", "Together these used 77 vCPU-minutes."]}}